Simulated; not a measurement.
{"formula": "Ag8SiS6", "space_group": "Pna2_1", "property": "relaxed structure and ground state", "method": {"name": "OFR2", "program": "VASP 6.6.1", "in_general": "The crystal is relaxed with density functional theory in VASP, a plane-wave PAW code, using OFR2, a meta-GGA functional that takes the density's Laplacian in place of the orbitals' kinetic energy, with spin. DFT starts from a learned potential's guess (PET-MAD or PET-OMat) where that lies near the starting structure, and from the starting structure too where the guess goes far. A few collinear magnetic orders are tried wherever a moment survives, and the relaxation keeps the starting symmetry unless such an order lowers it. All this is at 0 K, for perfectly ordered crystals, without zero-point energy, spin–orbit coupling, a Hubbard U or long-range dispersion forces. VASP gives the energies, forces and stresses, and our own optimiser moves the atoms and the cell, with the stress corrected for the finite cutoff. In our tests 14 of 17 magnets with up to four atoms gave a result, for 4 to 38 core-hours each, and most larger ones hadn't after three hours on 16 CPUs. Its stress missed its energy's slope by enough to move the volumes of elemental H, Mn and Fe by 4 to 5%, and its forces on Zr were noisy by up to 0.08 eV/Å. Two elements that it doesn't take here converged in it to energies that seem too low by over 0.1 eV per atom, and a compound could do the same.", "caveats": ["In our tests this functional took one or more elements, which it isn't run on, to energies that seem too low by over 0.1 eV per atom. A compound could do the same."]}, "values": {"volume_Å3_per_atom": 19.24, "density_g_per_cm3": 6.23, "formation_energy_eV_per_atom": -0.233, "band_gap_eV": 0.81, "least_direct_gap_eV": 0.81, "magnetic_order": "none"}, "structure": {"cell": {"a": 14.941, "b": 7.38, "c": 10.469}, "sites": [["Ag", "4a", 0.0114, 0.0205, 0], ["Ag", "4a", 0.0603, 0.2374, 0.2224], ["Ag", "4a", 0.0691, 0.5831, 0.9003], ["Ag", "4a", 0.0909, 0.6154, 0.5788], ["Ag", "4a", 0.1332, 0.2831, 0.7522], ["Ag", "4a", 0.2225, 1.0114, 0.9677], ["Ag", "4a", 0.232, 0.8832, 0.5692], ["Ag", "4a", 0.2409, 0.6362, 0.7821], ["Si", "4a", 0.1234, 0.7341, 0.2338], ["S", "4a", 0.0067, 0.7269, 0.1156], ["S", "4a", 0.1146, 0.8392, 0.7523], ["S", "4a", 0.1221, 0.5026, 0.3576], ["S", "4a", 0.1177, 0.2771, -0.0103], ["S", "4a", 0.1278, 0.9695, 0.3549], ["S", "4a", 0.237, 0.7318, 0.1104]], "relaxed_in": "OFR2", "starting_structure": "a measured one from the Crystallography Open Database", "before_relaxation": {"space_group": "Pna2_1", "cell": {"a": 15.024, "b": 7.428, "c": 10.533}, "sites": [["Ag", "4a", 0.0158, 0.0078, 0], ["Ag", "4a", 0.0637, 0.2269, 0.2363], ["Ag", "4a", 0.0714, 0.5629, 0.9174], ["Ag", "4a", 0.0784, 0.5937, 0.5898], ["Ag", "4a", 0.1269, 0.2193, 0.7771], ["Ag", "4a", 0.2237, 0.9933, 0.9751], ["Ag", "4a", 0.2279, 0.8862, 0.5801], ["Ag", "4a", 0.2399, 0.6138, 0.7905], ["Si", "4a", 0.1235, 0.7294, 0.2498], ["S", "4a", 0.01, 0.7291, 0.1302], ["S", "4a", 0.114, 0.811, 0.7609], ["S", "4a", 0.1222, 0.4943, 0.3654], ["S", "4a", 0.1227, 0.2663, 0.0009], ["S", "4a", 0.1277, 0.9569, 0.3667], ["S", "4a", 0.2358, 0.7335, 0.1281]]}}, "measured": ["Measured at an unlisted temperature: a = 15.024 Å, b = 7.428 Å and c = 10.533 Å (Zeitschrift für Naturforschung B 32, 373, 1977; COD 7209375). The relaxed volume is 1.8% smaller. In the measured cell, the relaxed fractional coordinates put the farthest atom 0.50 Å from its measured place. One Ag atom's 2 nearest Ag in the measured crystal lie at a mean of 3.07 Å, and in the relaxed one the same atoms lie at a mean of 2.89 Å. Either the calculation or the measurement may be at fault, since published coordinates are often much less sure than the cell."], "notes_on_the_results": {"notes": ["Relaxed Ag₈SiS₆: space group Pna2_1, 60 atoms in the primitive cell, 19.24 Å³ per atom, 6.23 g/cm³", "Neighbours: Ag1 has 4 S (3 at 2.47 to 2.58 and 1 at 3.30 Å) and 3 Ag (1 at 2.92, 1 at 3.17 and 1 at 3.20 Å) [AgS₄, with angles of 86 to 135°; 1 more S at 3.40 Å]. Ag2 has 4 S at 2.59 to 2.69 Å and 4 Ag (2 at 2.92, 1 at 2.99 and 1 at 3.13 Å) [AgS₄ tetrahedron, angles 98 to 117°]. Ag3 has 4 S at 2.54 to 2.96 Å and 3 Ag (1 at 2.87, 1 at 2.88 and 1 at 2.99 Å) [AgS₄, with angles of 83 to 144°; 1 more S at 3.51 Å]. Ag4 has 3 S (1 at 2.48, 1 at 2.50 and 1 at 2.94 Å, the nearest two 151° apart) and 6 Ag at 2.89 to 3.20 Å [1 more S at 3.35 Å]. Ag5 has 4 S (3 at 2.47 to 2.53 and 1 at 3.29 Å) and 4 Ag at 2.87 to 3.30 Å. Ag6 has 4 S (3 at 2.52 to 2.59 and 1 at 3.05 Å) and 3 Ag (1 at 3.02, 1 at 3.12 and 1 at 3.17 Å) [AgS₄, with angles of 94 to 129°]. Ag7 has 4 S at 2.52 to 2.80 Å and 3 Ag (1 at 2.88, 1 at 2.89 and 1 at 3.02 Å) [AgS₄, with angles of 90 to 143°]. Ag8 has 2 S at 2.43 and 2.44 Å (167° apart) and 5 Ag at 2.88 to 3.13 Å. Si has 4 S (1 at 2.13, 2 at 2.14 and 1 at 2.15 Å) [SiS₄ tetrahedron, angles 107 to 113°]. S1 and S5 have 1 Si at 2.14 to 2.15 Å and 4 Ag at 2.44 to 2.94 Å. S2 has 8 Ag (5 at 2.43 to 2.69 and 3 at 3.05 to 3.30 Å). S3 has 1 Si at 2.14 Å and 4 Ag (1 at 2.50, 2 at 2.59 and 1 at 2.96 Å). S4 has 6 Ag at 2.47 to 2.60 Å. S6 has 1 Si at 2.13 Å and 3 Ag (1 at 2.47, 1 at 2.56 and 1 at 2.65 Å). The shortest Ag–Si distance is 3.63 Å.", "DFT ends in this structure both from the starting structure and from a learned potential's guess.", "Formation energy: −0.233 eV per atom, from fcc Ag (space group Fm-3m), Si (space group Fd-3m) and orthorhombic S₈ (space group Fddd).", "Magnetism: no moments survive from a start with parallel spins.", "Band gap (OFR2): 0.81 eV, direct, at Γ."]}, "run_times": {"this_calculation": ["The learned potential PET-MAD, first guess at the structure, which DFT may not use (60 atoms): 17 s on 4 vCPUs (Intel Xeon).", "VASP, OFR2 single point, 5 runs (60 atoms): from 29 min (4 k-points, spin-polarised, light settings) to 86 min (32 k-points) on 16 vCPUs (AMD EPYC), summing to 4.7 h.", "The learned potential PET-OMat, finite-difference Hessian to precondition DFT's relaxation, 2 runs (60 atoms): 23 to 32 s each on 4 vCPUs (AMD EPYC).", "VASP, OFR2 relaxation, 2 runs (60 atoms): 1.7 h (4 k-points, 13 steps) and 2.0 h (12 k-points, 9 steps) on 32 vCPUs (AMD EPYC).", "VASP, OFR2 single point with band energies (60 atoms, 16 k-points, bands at 62 k-points): 1.7 h on 32 vCPUs (AMD EPYC).", "Together these used 247 vCPU-hours."]}}